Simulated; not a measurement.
{"formula": "(N2H6)(C2O2N8)", "space_group": "P-1", "property": "orbital make-up of the electronic states", "method": {"name": "r²SCAN+rVV10, with Löwdin's projections of the states", "program": "our DFT code", "known_error": "In our tests on 61 crystals, our DFT code and VASP agreed within 0.05 eV on a centre and 1 point on a share nine times in ten, but another choice of orbitals often changes a share by 10 to 60% of itself, and typically moves a centre by 0.1 eV, or by 0.3 for an early metal's d and 0.7 for a metal's p."}, "notes": ["Our DFT code projects the states on free atoms' orbitals, made orthogonal by Löwdin's method, and our own script averages over energy, so counts and shares are approximate.", "A shell's centre is the mean energy of the middle 80% of its filled states, over all its element's atoms, and its marks are the means around their 10% and 90% points. Its count includes its share of the bonds, so a formally empty shell has one too.", "Energies are from the valence-band top, and states are counted down to −12 eV. A shell may have gaps between its marks, so its centre is a mean and needn't be a level. Weight in a distant band can pull a mark far out, and the centre too.", "The shares of the highest filled and the lowest empty state are means over any states that are degenerate with them. Those within 0.3 eV can differ, since a flatter band nearby can outweigh that state.", "The rest of the states lies in shells that aren't named, such as most elements' outer s, or in no orbital, as between the atoms.", "The remaining notes are on the crystal's structure and ground state.", "In a crystal of molecules, the gap in r²SCAN+rVV10 was typically 35 to 45% narrower than by G₀W₀ in our tests."], "caution": "Some of these results are doubtful; see the notes after them.", "structure": {"cell": {"a": 4.753, "b": 5.79, "c": 6.663, "alpha": 97.56, "beta": 91.82, "gamma": 110}, "sites": [["C", "2i", 0.0792, 0.4172, 0.0118], ["H", "2i", 0.2298, 0.7827, 0.449], ["H", "2i", 0.3992, 0.2072, 0.5655], ["H", "2i", 0.4822, 0.8547, 0.665], ["O", "2i", 0.1283, 0.2871, 0.6606], ["N", "2i", 0.1652, 0.2892, 0.8554], ["N", "2i", 0.177, 0.366, 0.1844], ["N", "2i", 0.3156, 0.159, 0.9312], ["N", "2i", 0.3201, 0.2089, 0.1287], ["N", "2i", 0.453, 0.8704, 0.5107]], "relaxed_in": "r²SCAN+rVV10", "starting_structure": "a measured one from the Crystallography Open Database"}, "values": {"filled_shells": {"C 2p": {"electrons_per_atom": 2.1, "centre_eV": -5.53, "lower_mark_eV": -10.2, "upper_mark_eV": -0.9}, "H 1s": {"electrons_per_atom": 0.5, "centre_eV": -8.1, "lower_mark_eV": -10.2, "upper_mark_eV": -5.4}, "O 2p": {"electrons_per_atom": 4.6, "centre_eV": -3.19, "lower_mark_eV": -8.1, "upper_mark_eV": -0.4}, "N 2p": {"electrons_per_atom": 3.1, "centre_eV": -5.36, "lower_mark_eV": -9.9, "upper_mark_eV": -1.3}}, "shares_within_0.3_eV_of_the_valence_band_top_percent": {"O 2p": 49, "N 2p": 36, "C 2p": 13, "the rest": 2}, "shares_within_0.3_eV_of_the_conduction_band_bottom_percent": {"N 2p": 61, "C 2p": 25, "O 2p": 10, "H 1s": 1, "the rest": 4}, "shares_of_the_highest_filled_state_percent": {"N 2p": 42, "O 2p": 39, "C 2p": 17, "H 1s": 1, "the rest": 1}, "shares_of_the_lowest_empty_state_percent": {"N 2p": 60, "C 2p": 26, "O 2p": 10, "the rest": 4}}, "ground_state": {"method": "r²SCAN+rVV10", "program": "our DFT code", "energy_above_hull_meV_per_atom": 458, "magnetic_order": "none"}, "notes_on_the_results": {"notes": ["What a shell has below the lowest energy that is counted, as in the 2s bands of N, O and F, is left out, so its count can be short. That limit may run through a band here, so the marks and centres of C 2p and H 1s may depend on it."]}, "run_times": {"this_property": ["Our DFT code, r²SCAN+rVV10 single point with density of states (20 atoms, 120 k-points, 1,287-point k-mesh for the density of states): 31 s on 16 vCPUs (AMD EPYC)."]}}